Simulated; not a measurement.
{"formula": "W2FeRh9", "space_group": "P4/mmm", "property": "relaxed structure and formation energy", "method": {"name": "r²SCAN", "program": "dft", "known_error": "On magnetic metals in our tests, it missed measured formation enthalpies by 0.08 eV per atom and volumes by 2% on average. Its competing phases and elements may have used any of our builds. Put on one zero, their energies agreed within 0.13 meV per atom in nine of ten, but about one magnetic run in fifty ended in another state."}, "notes": ["A learned potential took the relaxation's first steps, and DFT finished it. No distortion of lower symmetry was looked for, except any that an order of spins or orbitals brings, so the crystal may be unstable against one.", "The values with spin–orbit coupling rest on a further run, with no atom moved and the spins started along c. All the others leave it out.", "The hull is built from a list of measured and predicted phases of these elements, in the same method. Most of those were relaxed by a learned potential and then loosely by DFT, which in a few left the potential's cell as it was.", "In our tests the cohesive energies of 22 transition metals missed by 0.4 eV per atom on average, and a compound carries its elements' errors in proportion.", "The states at the Fermi level are averaged over about 0.1 eV.", "A label such as Rh1 counts that element's sites, in the structure's order.", "The formation energy is relative to bcc W, ferromagnetic bcc Fe and fcc Rh.", "Our list of phases has no other structure of this formula, so none was compared.", "r²SCAN puts the magnetic metals Cr, Fe and Co too low in energy beside many of their compounds, so one that has been made can seem unstable, most of all where that element is among its competing phases. In our tests, the formation energies of CoSb, Co₂P, Zr₂Co, HfCo₂, FeGe, FeSi and Cr₃Si lay about 0.1 to 0.2 eV per atom above measured ones, but those of Pt's alloys with Cr or Fe (CrPt₃, FePt, FePt₃ and Fe₃Pt) lay about as far below.", "r²SCAN can give a metal moments that are too large, or that the real one lacks, and can choose the wrong order."], "values": {"formation_energy_eV_per_atom": -0.227, "energy_above_hull_meV_per_atom": 7, "cohesive_energy_eV_per_atom": 6.02, "band_gap_eV": 0.0, "states_at_fermi_level_per_eV_per_atom": 0.56, "unenhanced_sommerfeld_coefficient_mJ_per_K2_per_mol_of_atoms": 1.31, "density_g_per_cm3": 13.41, "volume_Å3_per_atom": 13.92, "magnetic_order": "antiferromagnetic", "kind_of_order_is_decided_in_this_method": true, "net_moment_μB_per_formula_unit": 0.0, "formation_energy_with_spin_orbit_eV_per_atom": -0.221, "band_gap_with_spin_orbit_eV": 0.0, "states_at_fermi_level_with_spin_orbit_per_eV_per_atom": 0.56, "dimensions_of_bonding": 3, "is_polar": false, "nearest_neighbours_Å": {"W–Rh": 2.63, "Rh–Rh": 2.69, "Fe–Rh": 2.7}, "neighbours": {"W": "12 Rh (4 at 2.63, 4 at 2.70 and 4 at 2.75 Å) [cuboctahedron]", "Fe": "12 Rh (4 at 2.70 and 8 at 2.72 Å) [cuboctahedron]", "Rh1": "4 Fe at 2.70 Å and 8 Rh at 2.72 Å [cuboctahedron]", "Rh2": "8 Rh (4 at 2.69 and 4 at 2.70 Å) and 4 W at 2.75 Å [cuboctahedron]", "Rh3": "8 Rh at 2.69 Å and 4 W at 2.70 Å [cuboctahedron]", "Rh4": "2 W at 2.63 Å, 8 Rh (2 at 2.69, 4 at 2.70 and 2 at 2.72 Å) and 2 Fe at 2.72 Å [cuboctahedron]"}, "shortest_distances_of_other_pairs_Å": {"W–Fe": 3.74, "W–W": 3.82, "Fe–Fe": 3.82}, "lowest_mixture_of_other_formulas": [{"formula": "WRh5", "space_group": "Cmmm", "share_of_atoms": 0.5, "formation_energy_eV_per_atom": -0.202, "structure_is_from": "Alexandria"}, {"formula": "WRh3", "space_group": "P6_3/mmc", "share_of_atoms": 0.333, "formation_energy_eV_per_atom": -0.28, "structure_is_from": "the Materials Project"}, {"formula": "FeRh", "space_group": "Pm-3m", "share_of_atoms": 0.167, "formation_energy_eV_per_atom": -0.235, "structure_is_from": "the Materials Project"}], "energy_above_that_mixture_meV_per_atom": 7}, "structure": {"cell": {"a": 3.82, "c": 11.448}, "sites": [["W", "2g", 0, 0, 0.3271], ["Fe", "1a", 0, 0, 0], ["Rh", "1c", 0.5, 0.5, 0], ["Rh", "2e", 0, 0.5, 0.5], ["Rh", "2h", 0.5, 0.5, 0.3347], ["Rh", "4i", 0, 0.5, 0.1692]], "relaxed_in": "r²SCAN", "before_relaxation": {"source": "a calculated one from the Alexandria database", "space_group": "P4/mmm", "cell": {"a": 3.854, "c": 11.542}, "sites": [["W", "2g", 0, 0, 0.3274], ["Fe", "1a", 0, 0, 0], ["Rh", "1c", 0.5, 0.5, 0], ["Rh", "2e", 0, 0.5, 0.5], ["Rh", "2h", 0.5, 0.5, 0.3343], ["Rh", "4i", 0, 0.5, 0.1676]]}}, "run_times": {"relaxation_and_ground_state": ["The learned potential PET-OMat, first guess at the structure, which DFT may not use (12 atoms): 8 s on 4 vCPUs (AMD EPYC).", "r²SCAN single point, 4 runs (12 atoms): from 11 s (50 k-points, spin-polarised) to 22 s (256 k-points, spin-polarised, light settings) on 4 vCPUs (AMD EPYC), summing to 64 s.", "r²SCAN single point, 8 runs (spin-polarised): from 14 s (24 atoms, 128 k-points, light settings) to 54 s (24 atoms, 400 k-points) on 16 vCPUs (AMD EPYC), summing to 2.9 min.", "r²SCAN relaxation, 2 runs (spin-polarised): 13 s (12 atoms, 256 k-points, 5 steps) and 39 s (24 atoms, 120 k-points, 4 steps) on 16 vCPUs (AMD EPYC).", "r²SCAN single point with band energies (24 atoms, 400 k-points, bands at 113 k-points, spin-polarised): 1.7 min on 16 vCPUs (AMD EPYC).", "r²SCAN single point with density of states (24 atoms, 60 k-points, 480-point k-mesh for the density of states, spin-polarised): 42 s on 16 vCPUs (AMD EPYC).", "r²SCAN+SOC single point with density of states (24 atoms, 60 k-points, 480-point k-mesh for the density of states): 4.0 min on 16 vCPUs (Intel Xeon).", "Together these used 2.8 vCPU-hours."]}}